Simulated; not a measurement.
{"material": "amorphous Sn₆₉In₂₄Al₇ oxide", "nominal_atomic_percent": {"Al": 2.46, "In": 8.44, "O": 64.85, "Sn": 24.25}, "how_its_cells_were_made": "The learned potential PET-MAD-S 1.6 cooled 6 melts of about 100 atoms (starting temperature 3500 to 4100 K) at 78 to 240 K/ps, with its pressure corrected to DFT's, to 45% of their starting temperature, and then to 300 K in a few ps. VASP, in r²SCAN+rVV10 without spin, then relaxed each glass's atoms and volume at 0 K. Springs kept the hot anions from pairing. So fast a quench leaves more disorder than a real glass has, and the composition may really crystallise or unmix.", "cell": "Number 4 of 6. One cell's values scatter about the glass's.", "atoms_in_the_cell": {"Al": 3, "In": 9, "O": 66, "Sn": 24}, "structure": {"method": "A learned potential's quench, last relaxed in r²SCAN+rVV10 by our DFT code.", "cubic_cell_side_angstrom": 10.898, "positions_angstrom": {"Al": [[0.1, 2.0, 6.96], [0.33, 10.5, 0.17], [1.72, 4.02, 7.68]], "In": [[7.99, 10.12, 4.94], [6.76, 9.81, 10.1], [0.06, 6.76, 6.91], [9.79, 5.27, 1.47], [8.09, 4.71, 9.64], [2.1, 6.95, 4.21], [5.1, 1.38, 4.14], [4.79, 3.64, 9.47], [10.07, 8.62, 2.84]], "O": [[6.77, 2.48, 3.16], [1.22, 2.56, 3.32], [7.0, 3.09, 8.13], [1.3, 8.3, 2.98], [8.76, 9.72, 6.95], [7.77, 5.14, 2.42], [9.1, 6.96, 5.79], [0.7, 5.92, 5.22], [4.93, 4.84, 7.71], [5.1, 2.65, 0.49], [1.12, 5.62, 8.22], [9.8, 4.12, 3.64], [3.8, 6.09, 5.07], [8.18, 4.09, 5.5], [9.75, 1.11, 7.81], [10.66, 9.79, 9.49], [7.22, 10.63, 1.13], [3.92, 2.88, 3.13], [7.82, 0.73, 9.78], [4.7, 10.29, 10.02], [4.75, 7.61, 7.23], [10.05, 10.15, 4.27], [3.22, 8.44, 1.05], [2.15, 4.9, 3.45], [6.15, 10.56, 3.89], [1.03, 0.44, 6.72], [4.02, 0.51, 5.94], [10.14, 9.11, 0.81], [9.8, 3.68, 9.4], [2.12, 10.63, 10.59], [4.03, 7.1, 9.96], [9.7, 7.61, 8.33], [2.28, 2.31, 0.41], [9.9, 6.61, 3.07], [6.4, 10.77, 7.82], [7.99, 8.61, 3.31], [6.75, 8.63, 5.81], [8.82, 6.35, 10.77], [0.9, 10.77, 1.88], [6.05, 8.2, 0.72], [2.79, 4.26, 9.25], [0.85, 8.73, 6.53], [5.32, 3.16, 5.47], [3.04, 5.39, 0.84], [10.36, 1.17, 0.07], [7.69, 1.26, 5.66], [4.06, 1.73, 9.09], [6.93, 8.12, 8.96], [7.4, 5.86, 7.83], [9.25, 1.39, 2.65], [1.2, 2.41, 8.43], [0.42, 3.88, 1.01], [3.35, 8.65, 4.9], [6.49, 5.96, 5.12], [7.88, 3.23, 0.54], [0.48, 6.38, 0.33], [10.37, 1.91, 5.13], [3.12, 9.8, 7.94], [2.02, 10.85, 4.15], [6.04, 5.21, 10.25], [1.51, 7.87, 9.5], [4.08, 0.12, 2.0], [0.09, 3.75, 6.68], [5.07, 5.24, 2.36], [5.04, 7.89, 3.14], [2.43, 3.67, 6.0]], "Sn": [[2.3, 3.66, 1.89], [4.58, 6.86, 1.28], [8.53, 2.54, 4.24], [7.96, 7.83, 7.22], [4.52, 0.3, 7.85], [6.37, 9.27, 2.39], [10.28, 7.73, 10.24], [6.33, 3.85, 1.74], [8.44, 1.32, 0.74], [3.8, 1.02, 0.18], [10.6, 10.05, 7.56], [2.06, 5.97, 10.03], [0.61, 3.95, 4.74], [7.81, 1.28, 7.78], [2.4, 10.04, 5.97], [3.08, 9.0, 9.88], [2.57, 9.76, 2.5], [3.82, 4.19, 4.66], [5.14, 7.57, 5.26], [5.54, 6.58, 8.69], [0.22, 0.81, 3.55], [6.53, 4.4, 6.55], [0.43, 2.78, 10.23], [8.41, 5.83, 4.24]]}}, "density": {"method": "The volume that VASP's r²SCAN+rVV10 gave after the learned potential's quench.", "known_error": "It was 4% from the measured density (root mean square) in 45 oxide glasses and dense films.", "g_per_cm3": 6.44}, "thermal_conductivity": {"method": "Calculated by the harmonic theory of Allen and Feldman, in r²SCAN+rVV10 without spin, by our plane-wave PAW DFT code. That relaxed the cell's atoms again at its volume, to 0.003 eV/Å, and found its force constants by perturbation theory, at 500 eV and Γ. They were interpolated to 4×4×4 wavevectors, with the long-ranged forces of the Born charges. A mode's diffusivity sums its couplings to the others by the heat flux, and we gave that sum's delta function a Gaussian's standard deviation of 1.1 meV, which is four spacings of the lower half of the modes. The modes have Bose–Einstein statistics, and the structure is frozen at every temperature. Anharmonicity, the long free paths of sound waves, any electrons' heat and a film's interfaces are left out.", "known_error": "It usually reads low, and it failed its check on films. For about 55 bulk oxide glasses at room temperature, it gave a median 0.8 of the measured value, and 0.65 to 1.1 for eight in ten. About a quarter of those were measured as diffusivities, which we multiplied by our own heat capacities. For 19 oxide and nitride films the median was 0.8 too, but that range was 0.5 to 1.6, and it predicted the changes between one laboratory's films no better than assuming none. In–Zn and In–Ga–Zn oxides read 0.45 to 0.75, and no oxide of Hf or Zr could be checked. Other temperatures are nearly unchecked, and the cold values can be much lower still, as Si₃N₄'s was at 100 K.", "cautions": ["Some of these results are doubtful; see the notes after them."], "at_300_k_w_per_m_k": 0.805, "along_x_y_and_z_at_300_k_w_per_m_k": [0.755, 0.808, 0.853], "by_temperature_w_per_m_k": {"100 K": 0.434, "150 K": 0.579, "200 K": 0.681, "250 K": 0.754, "300 K": 0.805, "400 K": 0.87, "500 K": 0.906, "600 K": 0.927}, "notes_on_the_results": {"cautions": ["In this cell, some interpolated modes away from Γ are imaginary, and are left out."]}}, "dielectric_response": {"method": "Perturbation theory in r²SCAN+rVV10 by our DFT code, on a shifted 2×2×2 mesh, with the ions' part from the harmonic modes at Γ. One soft mode can dominate that part in a cell.", "known_error": "These weren't themselves checked against measurements. In 356 oxide cells both constants were a median 2% above those of a method in VASP, whose static constant erred by about 25% against measured oxides. That one was 1.6 to 1.8 times too high for five of nine films with much La or Zr, and only 0.4 to 0.6 of the four highest measured constants, those of Nb₂O₅, SrTa₂O₆, LaLuO₃ and a bismuth borate.", "electronic_dielectric_constant": 4.22, "static_dielectric_constant": 13.7, "mean_born_charges_e": {"Al": 3.04, "In": 3.33, "O": -2.07, "Sn": 4.06}}, "notes_on_the_results": {"remarks": ["1 of the 6 melts showed Bragg peaks at first, and ended amorphous only when cooled again, faster."]}, "run_times": ["r²SCAN+rVV10 relaxation, perturbation theory with a field and Allen–Feldman sums in our DFT code (102 atoms): 709 s on 16 vCPUs (AMD EPYC)."]}